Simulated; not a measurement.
{"formula": "Y4SiSe2S", "space_group": "P2/m", "property": "orbital make-up of the electronic states", "method": {"name": "r²SCAN, with Löwdin's projections of the states", "program": "our DFT code", "known_error": "In our tests on 61 crystals, our DFT code and VASP agreed within 0.05 eV on a centre and 1 point on a share nine times in ten, but another choice of orbitals often changes a share by 10 to 60% of itself, and typically moves a centre by 0.1 eV, or by 0.3 for an early metal's d and 0.7 for a metal's p."}, "notes": ["Our DFT code projects the states on free atoms' orbitals, made orthogonal by Löwdin's method, and our own script averages over energy, so counts and shares are approximate.", "A shell's centre is the mean energy of the middle 80% of its filled states, over all its element's atoms, and its marks are the means around their 10% and 90% points. Its count includes its share of the bonds, so a formally empty shell has one too.", "Energies are from the Fermi level, and states are counted down to −17 eV. A shell may have gaps between its marks, so its centre is a mean and needn't be a level. Weight in a distant band can pull a mark far out, and the centre too.", "Densities of states are of both spins, and are converged to about 5%, except beside narrow peaks and in dips. Those at the Fermi level are averaged over about 0.1 eV, so beside a steep edge they take in its tail.", "The rest of the states lies in shells that aren't named, such as most elements' outer s, or in no orbital, as between the atoms. Most metals' empty p shells aren't projected on, so their neighbours' counts and shares take in part of that weight.", "The d shell of Y is wide enough to take in part of the neighbours' states, so its weight in the filled states and at the Fermi level can be too high.", "These states are calculated without spin–orbit coupling, which would split Se 4p."], "values": {"filled_shells": {"Y 4d": {"electrons_per_atom": 2.1, "centre_eV": null, "lower_mark_eV": null, "upper_mark_eV": -0.4}, "Si 3p": {"electrons_per_atom": 3.2, "centre_eV": -2.12, "lower_mark_eV": -3.4, "upper_mark_eV": -1.4}, "Se 4p": {"electrons_per_atom": 4.7, "centre_eV": -4.74, "lower_mark_eV": -5.8, "upper_mark_eV": -3.7}, "S 3p": {"electrons_per_atom": 4.7, "centre_eV": -5.29, "lower_mark_eV": -6.1, "upper_mark_eV": -4.3}}, "states_at_the_fermi_level_per_eV_per_atom": 0.33, "mean_states_per_eV_per_atom_in_ranges_from_the_fermi_level": {"−1.5 to 0 eV": 0.2, "−0.3 to 0 eV": 0.33, "0 to 0.3 eV": 0.32, "0 to 1.5 eV": 0.49}, "shares_at_the_fermi_level_percent": {"Y 4d": 82, "Se 4p": 6, "Si 3p": 4, "S 3p": 2, "the rest": 6}, "states_at_the_fermi_level_per_eV_per_atom_of_its_element": {"Y 4d": 0.54, "Si 3p": 0.11, "Se 4p": 0.074, "S 3p": 0.05}}, "structure": {"cell": {"a": 6.992, "b": 4.046, "c": 7.092, "beta": 109.23}, "sites": [["Y", "2m", 0.2522, 0, 0.7681], ["Y", "2n", 0.2417, 0.5, 0.2337], ["Si", "1a", 0, 0, 0], ["Se", "1f", 0, 0.5, 0.5], ["Se", "1g", 0.5, 0, 0.5], ["S", "1e", 0.5, 0.5, 0]], "relaxed_in": "r²SCAN", "starting_structure": "a calculated one from the Alexandria database"}, "ground_state": {"method": "r²SCAN", "program": "our DFT code", "energy_above_hull_meV_per_atom": 6, "magnetic_order": "none"}, "notes_on_the_results": {"notes": ["Part of Y 4d lies far down, among the s bands, which pull its lower mark down to −9.5 eV, and can pull its centre too, which comes out at −3.51 eV, so neither is given as a value.", "Within 1.5 eV of the Fermi level the density of states, per eV and atom and averaged over about 0.1 eV, is highest (0.77) at the upper end of that range. Within 1.5 eV of the Fermi level it is lowest (0.084) at −1.05 eV."]}, "run_times": {"this_property": ["Our DFT code, r²SCAN single point with density of states (8 atoms, 324 k-points, 1,600-point k-mesh for the density of states): 29 s on 16 vCPUs (AMD EPYC)."]}}